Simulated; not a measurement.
{"formula": "CaY2ZrN4", "space_group": "P2/m", "property": "plasma frequency and Fermi velocity", "method": {"name": "r²SCAN", "program": "The DFT code and BoltzTraP2 26.3.1", "known_error": "In our tests on 28 metals, its plasma frequencies missed the measured ones by 13% in the median and were mostly too high, most of all in the magnets Fe and FeSn, at 1.7 and 2.6 times the measured."}, "caution": "Some of these results are doubtful; see the notes after them.", "values": {"plasma_frequency_eV": null, "rms_fermi_velocity_1e5_m_per_s": null, "resistivity_times_mean_free_path_1e-16_ohm_m2": null}, "structure": {"cell": {"a": 5.851, "b": 3.401, "c": 5.904, "beta": 108.98}, "sites": [["Ca", "1a", 0, 0, 0], ["Y", "1e", 0.5, 0.5, 0], ["Y", "1g", 0.5, 0, 0.5], ["Zr", "1f", 0, 0.5, 0.5], ["N", "2m", 0.2393, 0, 0.734], ["N", "2n", 0.2465, 0.5, 0.2709]], "relaxed_in": "r²SCAN", "starting_structure": "a calculated one from the Alexandria database"}, "ground_state": {"method": "r²SCAN", "program": "dft", "energy_above_hull_meV_per_atom": 80, "magnetic_order": "none"}, "notes_on_the_results": {"notes": ["BoltzTraP2 interpolated the bands from 10220 irreducible k-points. The sums over the Fermi surface are at 300 K, without spin–orbit coupling. The plasma frequency is Drude's, unscreened. All electrons are taken to have one mean free path λ, which isn't calculated. Correlations that make electrons heavier are left out. The figures below failed a check, so they are only a guide, and aren't given as values.", "The plasma frequency is 0.36 eV along b, 0.34 along [101] and 0.15 along [10−1], with a root mean square of 0.30. The root-mean-square velocity is 2.32 × 10⁵ m/s. On their own k-mesh, these sums have 0.009 states per eV and atom at the Fermi level.", "The resistivity times λ is 976 × 10⁻¹⁶ Ω m² along b, 1200 at 2° from [101] and 4000 along [10−1], with a harmonic mean of 1400. A product of over 999 isn't given as a value, since it is only rough, and the k-mesh's noise can make it far too low.", "With under 0.02 states per eV and atom at the Fermi level the sums are unsure, since the k-meshes may miss or misjudge such small pockets of carriers. The valence and conduction bands overlap by next to nothing, if at all, so the number of carriers depends strongly on the temperature.", "These figures aren't quite converged: between the two densest k-meshes that were used, the lowest, the middle and the highest plasma frequency differ by 0.00, 0.01 and 0.01 eV, and their root mean square by 4%.", "A plasma frequency under 0.2 eV may be mostly the k-mesh's noise.", "The remaining notes are on the crystal's structure and ground state.", "The ground state's bands, in r²SCAN, touch or overlap only slightly, and that functional can close a real gap."]}, "run_times": {"this_property": ["r²SCAN single point with band energies, 14 runs (8 atoms, 384 k-points): from 9 s (bands at 320 k-points) to 27 s (bands at 2,044 k-points) on 16 vCPUs, summing to 3.7 min.", "BoltzTraP2, band interpolation and Boltzmann transport, 3 runs (8 atoms, 5 bands): from 4 s (200 irreducible k-points) to 10 s (1,380 irreducible k-points) on 4 vCPUs (AMD EPYC), summing to 18 s.", "BoltzTraP2, band interpolation and Boltzmann transport, 2 runs (8 atoms, 5 bands): 31 s (3,620 irreducible k-points) and 6.7 min (10,220 irreducible k-points) on 32 vCPUs (AMD EPYC).", "Together these used 4.9 vCPU-hours."]}}